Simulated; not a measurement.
{"formula": "Nb2Ni3Ga", "space_group": "P6_3/mmc", "property": "plasma frequency and Fermi velocity", "method": {"name": "r²SCAN", "program": "The DFT code and BoltzTraP2 26.3.1", "known_error": "In our tests on 28 metals, its plasma frequencies missed the measured ones by 13% in the median and were mostly too high, most of all in the magnets Fe and FeSn, at 1.7 and 2.6 times the measured."}, "notes": ["BoltzTraP2 interpolated the bands from 675 irreducible k-points. The sums over the Fermi surface are at 300 K, without spin–orbit coupling. The plasma frequency is Drude's, unscreened. All electrons are taken to have one mean free path λ, which isn't calculated. Correlations that make electrons heavier are left out.", "These are the figures of the magnetic order that is given, and can change much with that order.", "The remaining notes are on the crystal's structure and ground state.", "r²SCAN can give a metal moments that are too large, or that the real one lacks, and can choose the wrong order."], "structure": {"cell": {"a": 4.881, "c": 7.752}, "sites": [["Nb", "4f", "1/3", "2/3", 0.0645], ["Ni", "6h", 0.8291, 0.6582, 0.25], ["Ga", "2a", 0, 0, 0]], "relaxed_in": "r²SCAN", "starting_structure": "a calculated one from the Materials Project"}, "values": {"plasma_frequency_eV": 3.23, "rms_fermi_velocity_1e5_m_per_s": 2.39, "resistivity_times_mean_free_path_1e-16_ohm_m2": 12.9, "lowest_plasma_frequency_eV": 3.13, "highest_plasma_frequency_eV": 3.42, "resistivity_times_mean_free_path_along_best_axis_1e-16_ohm_m2": 11.6, "resistivity_times_mean_free_path_along_worst_axis_1e-16_ohm_m2": 13.7, "spin_polarisation_of_current_percent": 15}, "ground_state": {"method": "r²SCAN", "program": "dft", "energy_above_hull_meV_per_atom": 23, "magnetic_order": "ferromagnetic"}, "notes_on_the_results": {"notes": ["The plasma frequency is 3.13 eV in the ab plane and 3.42 along c, with a root mean square of 3.23.", "The resistivity times λ is 13.7 × 10⁻¹⁶ Ω m² in the ab plane and 11.6 along c, with a harmonic mean of 12.9.", "The mean plasma frequency is 2.45 eV for the majority spin and 2.10 eV for the minority spin, which add in squares. In these sums the two spins have 0.67 and 0.25 states per eV and atom, with root-mean-square velocities of 2.13 and 2.98 × 10⁵ m/s. With one relaxation time, the current's spin polarisation is 15%, in favour of the majority spin."]}, "run_times": {"this_property": ["r²SCAN single point with band energies, 8 runs (12 atoms, 700 k-points, spin-polarised): from 16 s (bands at 56 k-points) to 43 s (bands at 320 k-points) on 16 vCPUs (AMD EPYC), summing to 4.2 min.", "BoltzTraP2, band interpolation and Boltzmann transport, 4 runs (12 atoms): from 7 s (16 bands, 56 irreducible k-points) to 14 s (17 bands, 675 irreducible k-points) on 4 vCPUs (AMD EPYC), summing to 37 s.", "Together these used 69 vCPU-minutes."]}}